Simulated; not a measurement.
{"formula": "Ga3AlO6", "space_group": "R-3", "property": "quasiparticle band gap", "method": {"name": "G₀W₀ from r²SCAN, without phonons or spin–orbit coupling, but for the values that name the coupling", "program": "dft", "known_error": "In our tests on 25 oxides such as SnO₂, CaO and LaAlO₃, G₀W₀ from r²SCAN missed 12 measured band gaps by 0.4 eV on average, either way, and lay 0.3 above 13 edges of absorption."}, "notes": ["For the gap with spin–orbit coupling, each band edge is moved as the coupling moves it in r²SCAN.", "Excitons absorb light below this gap: by some tens of meV in a covalent semiconductor, by up to several tenths of an eV in an oxide, and by 1 to 4 eV where molecular ions or separate groups, such as NO₂⁻ or VO₄³⁻, hold them.", "The DFT code gives the quasiparticle levels, and our own scripts extrapolate them in plane waves and k-points and interpolate them onto a denser mesh of k-points.", "Coordinates of k are in the reciprocal axes of the conventional cell."], "structure": {"cell": {"a": 4.929, "c": 26.675}, "sites": [["Ga", "6c", 0, 0, 0.0737], ["Ga", "6c", 0, 0, 0.1784], ["Ga", "6c", 0, 0, 0.3213], ["Al", "6c", 0, 0, 0.4258], ["O", "18f", 0.001, 0.2994, 0.3759], ["O", "18f", 0.0109, 0.6955, 0.1246]], "relaxed_in": "r²SCAN", "starting_structure": "an ordered model of a disordered alloy, made by putting other elements into a structure from the Materials Project or the Crystallography Open Database and relaxing it with the learned potential PET-OMat"}, "values": {"band_gap_eV": 6.09, "gap_type": "indirect", "valence_top_at": "near k = (0.15, 0.15, 0)", "conduction_bottom_at": "Γ", "least_direct_gap_eV": 6.25, "least_direct_gap_at": "Γ", "numerical_error_eV": 0.07, "quasiparticle_weight_at_valence_top": 0.8, "quasiparticle_weight_at_conduction_bottom": 0.85, "gap_between_the_same_states_in_r²SCAN_eV": 4.21, "gap_between_the_same_states_with_bare_exchange_eV": 14.0, "band_gap_with_spin_orbit_eV": 6.09, "valence_top_with_spin_orbit_at": "near k = (0.31, −0.17, 0.04)", "least_direct_gap_with_spin_orbit_eV": 6.25}, "measured": ["Measured on Al0.5Ga1.5O3 (alloy, monoclinic beta, C2/m): band gap 5.15 eV (film, XPS energy loss onset)."], "ground_state": {"method": "r²SCAN", "program": "dft", "energy_above_hull_meV_per_atom": 21, "band_gap_eV": 4.21, "magnetic_order": "none"}, "notes_on_the_results": {"notes": ["On 32 k-points, with the screening and the empty bands cut off at 100 eV, G₀W₀'s gap is an unconverged 5.78 eV. Extrapolating the mesh, from 16 and 32 points, changes that by −0.01 eV. Extrapolating the basis, by runs with harder PAW files and cutoffs of up to 260 eV on a coarser mesh, and by a remainder that is fitted to higher cutoffs in small cells, changes it by +0.32 eV. An edge lies between the mesh's points, where the correction is interpolated. The numerical error is about ±0.07 eV, mostly from the basis.", "Spin–orbit coupling changes r²SCAN's gap by under 0.02 eV."]}, "run_times": {"this_property": ["G₀W₀@r²SCAN quasiparticle energies with their ground state, 4 runs (20 atoms): from 8 s (4 k-points, 503 bands, 100 eV screening cutoff) to 31 s (4 k-points, 1,010 bands, 165 eV screening cutoff) on 4 vCPUs, summing to 72 s.", "G₀W₀@r²SCAN quasiparticle energies with their ground state, 2 runs (20 atoms): 13 s (32 k-points, 503 bands, 100 eV screening cutoff) and 24 s (4 k-points, 1,891 bands, 260 eV screening cutoff) on 16 vCPUs (AMD EPYC).", "r²SCAN single point with band energies, 2 runs (20 atoms, 50 k-points): 5 s (bands at 2 k-points) and 7 s (bands at 4 k-points) on 4 vCPUs.", "r²SCAN+SOC single point with band energies (20 atoms, 50 k-points, with a search for the band edges over many further k-points): 15 s on 16 vCPUs (AMD EPYC).", "Together these used 19 vCPU-minutes."]}}